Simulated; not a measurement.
{"formula": "Hf3ZrO8", "space_group": "I-42m", "property": "Bader charges", "method": {"name": "r²SCAN, with Bader's analysis of the density", "program": "our DFT code", "known_error": "In our tests on over 100 crystals, our DFT code's and VASP's mean charges of an element differed by 0.01 e in the median, and by about 0.3 e at most, in perchlorates, where our DFT code's match a calculation with all the electrons."}, "notes": ["A Bader charge is not an oxidation state: in a salt it's usually smaller, and in an alloy it also counts how the atoms share the space.", "Our own script averages the atoms' charges, and gives any maximum of the density on a bond between two like atoms of a non-metal or metalloid to those atoms.", "The values leave out spin–orbit coupling.", "The remaining notes are on the crystal's structure and ground state.", "The gap in r²SCAN is typically 20 to 30% too narrow, by our tests."], "values": {"mean_charges_e": {"Hf": 2.74, "Zr": 2.7, "O": -1.37}, "mean_basin_volumes_Å3": {"Hf": 9.8, "Zr": 9.8, "O": 11.8}}, "structure": {"cell": {"a": 5.067, "c": 10.419}, "sites": [["Hf", "2a", 0, 0, 0], ["Hf", "4d", 0, 0.5, 0.25], ["Zr", "2b", 0, 0, 0.5], ["O", "8i", 0.2487, 0.2487, 0.0985], ["O", "8i", 0.2498, 0.2498, 0.3478]], "relaxed_in": "r²SCAN", "starting_structure": "an ordered model of a disordered alloy, made by putting other elements into a structure from the Materials Project or the Crystallography Open Database and relaxing it with the learned potential PET-OMat"}, "ground_state": {"method": "r²SCAN", "program": "our DFT code", "energy_above_hull_meV_per_atom": 43, "magnetic_order": "none"}, "run_times": {"this_property": ["Our DFT code, r²SCAN single point with Bader charges (12 atoms, 288 k-points): 15 s on 4 vCPUs (Intel Xeon)."]}}